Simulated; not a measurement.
{"formula": "GeF4", "space_group": "I4/mmm", "property": "one free layer's structure and bands, and the energy to peel it off the crystal", "method": {"name": "r²SCAN+rVV10, with HSE06 for the gap that is marked so", "program": "dft", "known_error": "In our tests its exfoliation energies lay within the wide scatter of measurements for three crystals and 35% under the one measurement for a fourth, the gaps of 11 monolayers were on average a fifth narrower than tunnelling spectra give on a substrate (which itself narrows them), and the ionisation energies of three dichalcogenides were within 0.15 eV of the usual values on a substrate, so that with the narrow gaps their affinities came out 0.4 to 0.6 eV too large, while wide-gap BN's ionisation energy was 1.5 eV too small. Those tests were all without HSE06."}, "notes": ["The layer's values leave out spin–orbit coupling.", "The shortest contact between the crystal's layers is F–F.", "The layer was relaxed with about 14 Å of vacuum between its images, keeping its symmetry, and wasn't tested for distortions or unstable vibrations. Its cell is converged to about 0.3% by its stress, with any steps made between relaxations in fixed cells.", "The space group and the ground state are the bulk crystal's, as are the sizes of the errors in the later notes, though their warnings about the method hold for the layer too.", "The remaining notes are on the crystal's structure and ground state.", "The gap of a halide in r²SCAN+rVV10 is typically 25 to 35% too narrow, by our tests."], "caution": "Some of these results are doubtful; see the notes after them.", "values": {"exfoliation_energy_meV_per_Å2": 21.1, "exfoliation_energy_meV_per_atom": 60, "layer_band_gap_eV": 5.72, "layer_gap_is_direct": false, "layer_least_direct_gap_eV": 6.02, "layer_valence_top_at": "M", "layer_conduction_bottom_at": "Γ", "layer_band_gap_hse06_eV": 7.27, "layer_ionisation_energy_eV": 11.23, "layer_electron_affinity_eV": 5.51, "layer_magnetic_order": "none", "layer_thickness_between_outermost_nuclei_Å": 3.38, "layer_strain_when_freed_percent": 0.0, "layer_spacing_in_the_crystal_Å": 3.93, "shortest_contact_between_layers_Å": 2.71}, "structure": {"free_layer": {"layer_group_in_its_standard_setting": "p4/mmm", "cell": {"a": 3.763, "b": 3.763, "gamma": 90.0}, "columns": ["element", "x", "y", "height_Å"], "atoms": [["Ge", 0.0, 0.0, 0.0], ["F", 0.0, 0.0, -1.691], ["F", 0.0, 0.5, 0.0], ["F", 0.5, 0.0, 0.0], ["F", 0.0, 0.0, 1.691]], "relaxed_in": "r²SCAN+rVV10"}, "bulk_crystal": {"cell": {"a": 3.763, "c": 7.856}, "sites": [["Ge", "2a", 0, 0, 0], ["F", "4c", 0, 0.5, 0], ["F", "4e", 0, 0, 0.2158]], "relaxed_in": "r²SCAN+rVV10", "starting_structure": "a calculated one from the Alexandria database"}}, "ground_state": {"method": "r²SCAN+rVV10", "program": "dft", "energy_above_hull_meV_per_atom": 18, "magnetic_order": "none"}, "notes_on_the_results": {"notes": ["Where the edges lie is less sure than the gap, since other valleys may come close.", "In HSE06, by the DFT code, at the same positions and without spin–orbit coupling, the layer's gap is 7.27 eV, indirect by 0.29 eV. The crystal's gap in HSE06 is 6.44 eV.", "The remaining notes are on the crystal's structure and ground state.", "The crystal lies 18 meV per atom above another structure of this formula, one from our own calculations in space group Cmce."]}, "run_times": {"this_property": ["r²SCAN+rVV10 single point, 4 runs (5 atoms): from 5 s to 6 s (both of those: 252 k-points) on 4 vCPUs (AMD EPYC), summing to 21 s.", "r²SCAN+rVV10 relaxation in a fixed cell, 2 runs (5 atoms, 36 k-points, cell with vacuum, 4 steps): 8 s each on 4 vCPUs (AMD EPYC).", "r²SCAN+rVV10 single point with band energies, 2 runs (5 atoms, 36 k-points, cell with vacuum): 6 s (bands at 7 k-points) and 8 s (bands at 40 k-points) on 4 vCPUs (AMD EPYC).", "HSE06 single point (5 atoms, 36 k-points): 11 s on 16 vCPUs (AMD EPYC).", "HSE06 single point with band energies (5 atoms, 5×5×5 k-mesh, bands at 2 k-points): 7 s on 16 vCPUs (AMD EPYC).", "Together these used 8.2 vCPU-minutes."]}}